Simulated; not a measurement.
{"material": "amorphous Fe₇₇B₁₄P₉", "nominal_atomic_percent": {"B": 14.0, "Fe": 77.0, "P": 9.0}, "how_its_cells_were_made": "The learned potential PET-OMat-S 1.0 cooled 4 melts of about 100 atoms (starting temperature 2400 to 2700 K) at 65 to 73 K/ps, with its pressure corrected to DFT's, to 45% of their starting temperature, and then to 300 K in a few ps. VASP, in r²SCAN at one k-point, with collinear spin from a ferromagnetic start, then relaxed each glass's atoms and volume at 0 K. So fast a quench leaves more disorder than a real glass has, and the composition may really crystallise or unmix.", "cell": "Number 1 of 4. One cell's values scatter about the glass's.", "atoms_in_the_cell": {"B": 13, "Fe": 75, "P": 9}, "structure": {"method": "A learned potential's quench, relaxed in r²SCAN by VASP.", "cubic_cell_side_angstrom": 10.224, "positions_angstrom": {"B": [[3.36, 7.88, 2.18], [5.57, 8.8, 1.79], [0.17, 8.06, 5.02], [7.91, 0.23, 0.34], [1.08, 3.84, 3.74], [8.5, 4.25, 9.27], [6.76, 0.73, 9.22], [9.26, 5.35, 1.92], [4.11, 4.68, 4.38], [6.79, 3.95, 9.33], [4.69, 1.58, 2.15], [0.43, 8.47, 6.74], [4.97, 7.05, 1.94]], "Fe": [[2.28, 7.74, 5.97], [9.73, 9.23, 0.23], [6.92, 7.24, 0.99], [9.88, 2.76, 8.22], [5.23, 4.38, 8.08], [7.35, 6.07, 8.95], [3.13, 3.94, 2.6], [2.86, 1.4, 3.22], [7.67, 6.11, 2.87], [0.03, 5.14, 8.41], [5.48, 3.23, 1.18], [1.04, 5.25, 2.08], [3.26, 5.92, 1.27], [6.41, 10.01, 7.36], [4.36, 8.05, 0.18], [4.61, 10.16, 9.03], [7.53, 4.45, 1.11], [7.32, 7.69, 6.68], [5.75, 3.91, 5.72], [3.22, 1.79, 0.66], [7.88, 2.31, 10.15], [1.77, 3.73, 10.07], [9.06, 8.05, 8.3], [9.28, 6.45, 0.07], [6.25, 1.39, 5.43], [8.32, 0.69, 4.22], [0.39, 1.8, 4.15], [6.04, 7.84, 3.6], [7.72, 5.54, 5.15], [0.63, 10.16, 7.89], [3.42, 9.14, 4.04], [5.0, 2.76, 3.79], [8.09, 4.57, 7.23], [6.98, 1.88, 2.54], [7.12, 2.3, 7.58], [9.8, 3.79, 0.55], [3.66, 9.88, 1.62], [0.23, 3.94, 5.76], [5.36, 5.62, 0.17], [6.99, 8.83, 9.48], [1.58, 7.69, 3.44], [1.59, 7.92, 0.98], [0.54, 1.43, 10.05], [9.96, 9.43, 3.39], [2.03, 5.43, 4.64], [8.69, 0.48, 8.55], [3.88, 6.71, 3.87], [3.11, 5.92, 8.8], [8.95, 9.4, 6.13], [9.25, 1.23, 1.77], [5.35, 7.25, 8.37], [9.71, 6.58, 6.37], [8.39, 7.9, 4.34], [8.23, 2.92, 5.4], [9.96, 5.82, 4.0], [5.38, 5.19, 2.75], [5.84, 0.46, 0.84], [9.23, 3.56, 3.09], [4.45, 2.04, 6.99], [1.31, 9.88, 5.17], [9.59, 7.49, 2.09], [1.18, 7.63, 8.52], [5.48, 0.09, 3.41], [2.47, 3.77, 7.58], [2.56, 1.65, 8.63], [3.91, 5.64, 6.23], [1.66, 1.74, 6.44], [3.23, 9.99, 6.88], [1.13, 2.63, 1.99], [7.67, 9.34, 2.13], [5.3, 2.24, 9.18], [2.18, 9.74, 9.73], [1.29, 0.11, 1.85], [4.77, 8.04, 6.04], [2.86, 3.21, 5.08]], "P": [[3.35, 8.26, 8.28], [6.09, 5.91, 6.71], [3.9, 0.99, 5.1], [7.0, 3.89, 3.6], [9.61, 1.35, 6.32], [3.91, 3.91, 9.88], [6.75, 9.35, 5.14], [1.61, 5.72, 6.88], [1.28, 5.95, 10.16]]}}, "density": {"method": "The volume that VASP's r²SCAN gave after the learned potential's quench.", "known_error": "Against 31 measured amorphous metals it was 3% high on average, and its root-mean-square error in a change was 9%.", "g_per_cm3": 7.16}}